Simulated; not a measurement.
{"formula": "LaGeS3", "space_group": "P2_1/c", "property": "elastic stiffness", "method": {"name": "r²SCAN, from the stresses under strains of about 1% with the atoms relaxed, at 0 K", "program": "dft", "known_error": "In our tests of r²SCAN on semiconductors and insulators without moments, the bulk modulus was typically 6% from the measured one (167 crystals), and the shear modulus 4%, mostly too high (57)."}, "notes": ["The constants are the independent ones, in Voigt's notation, with x along a and y in the plane of a and b.", "The first three moduli are a polycrystal's, as Hill's means of Reuss's and Voigt's bounds, and they give the sound speeds and the Debye temperature. The hydrostatic bulk modulus is a single crystal's, in the limit of zero pressure. The minimum conductivity is Cahill's estimate of what vibrations alone would carry in the same solid fully disordered, at high temperature, and isn't the crystal's.", "An elastically stable crystal can still have unstable vibrations.", "The remaining notes are on the crystal's structure and ground state.", "The gap in r²SCAN is typically 20 to 30% too narrow, by our tests."], "values": {"bulk_modulus_GPa": 47.6, "shear_modulus_GPa": 22.9, "young_modulus_GPa": 59.2, "poisson_ratio": 0.29, "elastically_stable": true, "elastic_constants_GPa": {"C11": 63.3, "C12": 36.0, "C13": 31.1, "C22": 80.1, "C23": 42.7, "C33": 71.0, "C44": 30.2, "C55": 25.6, "C66": 27.9, "C15": -0.4, "C25": -0.8, "C35": 4.3, "C46": -0.1}, "density_g_per_cm3": 4.24, "hydrostatic_bulk_modulus_GPa": 46.9, "bulk_modulus_bounds_GPa": [46.9, 48.2], "shear_modulus_bounds_GPa": [22.1, 23.7], "universal_anisotropy_index": 0.4, "bulk_over_shear_modulus": 2.08, "young_moduli_along_x_y_z_GPa": [44.1, 48.1, 44.4], "linear_compressibilities_along_x_y_z_per_TPa": [9.83, 4.14, 7.35], "longitudinal_sound_speed_km_per_s": 4.29, "transverse_sound_speed_km_per_s": 2.32, "mean_sound_speed_km_per_s": 2.59, "debye_temperature_K": 267, "minimum_lattice_thermal_conductivity_W_per_m_K": 0.6}, "structure": {"cell": {"a": 6.782, "b": 7.669, "c": 11.247, "beta": 124.44}, "sites": [["La", "4e", 0.2139, 0.1254, 0.2528], ["Ge", "4e", 0.1502, 0.604, 0.0711], ["S", "4e", 0.0697, 0.1801, 0.9298], ["S", "4e", 0.2921, 0.6878, 0.9452], ["S", "4e", 0.4193, 0.0198, 0.777]], "relaxed_in": "r²SCAN", "starting_structure": "a calculated one from the Alexandria database"}, "ground_state": {"method": "r²SCAN", "program": "dft", "energy_above_hull_meV_per_atom": 21, "magnetic_order": "none"}, "run_times": {"this_property": ["r²SCAN relaxation in a fixed cell for the elastic constants, 9 runs (20 atoms, 40 k-points): from 15 s (3 steps) to 28 s (5 steps) on 16 vCPUs (AMD EPYC), summing to 3.3 min."]}}